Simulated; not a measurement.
{"formula": "ScTi2N2", "space_group": "Immm", "property": "pair of antisites", "of": {"defect": "Sc and Ti on each other's sites", "charge": 0}, "method": {"name": "r²SCAN supercell, relaxed in a fixed cell", "program": "dft", "known_error": "It wasn't checked against measurement; in our tests larger cells changed it by up to 0.52 eV, and may change it by more where the two atoms aren't neighbours or leave their sites."}, "notes": ["Two nearby atoms of unlike elements, from among Sc and Ti, were exchanged in a supercell of 75 atoms that repeats every 9.6 Å, and all atoms were relaxed in the fixed cell."], "values": {"energy_to_exchange_two_nearby_atoms_eV": 0.4}, "structure": {"cell": {"a": 3.111, "b": 4.126, "c": 9.604}, "sites": [["Sc", "2a", 0, 0, 0], ["Ti", "4i", 0, 0, 0.3107], ["N", "4j", 0.5, 0, 0.1678]], "relaxed_in": "r²SCAN", "starting_structure": "a calculated one from the Alexandria database"}, "ground_state": {"method": "r²SCAN", "program": "dft", "energy_above_hull_meV_per_atom": 49, "magnetic_order": "none"}, "notes_on_the_results": {"notes": ["The cheapest pair is Sc–Ti (3.16 Å), whose exchange takes 0.40 eV.", "The mean distance to the atoms that were nearest to each site goes from 2.24 to 2.19 Å with Ti on Sc's site (4 N) and from 2.07 to 2.16 Å with Sc on Ti's site (4 N).", "A learned potential (PET-OMat) gave DFT its first guesses, and found no other low minimum by pushing the atoms around this pair, leaving aside any in which it goes back. Also relaxed: Sc–Ti (2.98 Å), 0.06 eV higher."]}, "run_times": {"this_property": ["The learned potential PET-OMat, relaxations of a supercell with an antisite pair (75 atoms, 2 defect positions): 22 s on 16 vCPUs (AMD EPYC).", "r²SCAN relaxation in a fixed cell, 2 runs (75 atoms, 3×3×3 k-mesh, 4 steps): 5 to 6 s each on one H100 GPU.", "r²SCAN relaxation in a fixed cell (75 atoms, 3×3×3 k-mesh, 4 steps): 76 s on 16 vCPUs (AMD EPYC).", "r²SCAN single point (75 atoms, 3×3×3 k-mesh, spin-polarised): 7 s on one H100 GPU.", "r²SCAN single point, 3 runs (75 atoms): from 2.1 min (3×3×3 k-mesh, spin-polarised) to 4.1 min (144 k-points) on 16 vCPUs (AMD EPYC), summing to 8.4 min.", "r²SCAN single point, 2 runs (75 atoms, 3×3×3 k-mesh, spin-polarised): 4.8 to 21 min each on 4 vCPUs.", "r²SCAN single point (5 atoms, 2,160 k-points): 17 s on 16 vCPUs (AMD EPYC).", "r²SCAN single point (5 atoms, 405 k-points): 8 s on 4 vCPUs (Intel Xeon Platinum 8488C).", "Together these used 4.5 vCPU-hours and 18 s of an H100.", "Its runs, timed or not, include those on the perfect crystal."]}}